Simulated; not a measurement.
{"formula": "NbO2F", "space_group": "Cc", "property": "lattice thermal conductivity", "of": {"temperature_K": 300}, "method": {"name": "the phonons' Boltzmann equation with three-phonon, four-phonon and isotope scattering, and wave-like tunnelling between branches, on forces from r²SCAN", "program": "The DFT code, phono3py 4.13 and FourPhonon 1.3, with our own scripts for the force constants", "known_error": "In our test of r²SCAN near 300 K on 7 crystals with such strongly damped phonons, it was typically a factor of 1.4 from the measured value, and mostly too low."}, "notes": ["The crystal is taken as perfectly ordered, and any mixing of its elements on one kind of site, as in a solid solution, would usually lower the conductivity, and greatly if their masses differ widely.", "The conductivity is a mean over directions, for the perfect lattice as it is at 0 K, whether or not that survives to this temperature.", "The force constants were fitted to the forces in 178 randomly displaced supercells, with Born charges found by perturbation theory with r²SCAN.", "The strongest bonds set the cubic forces' share, which says little of a loosely held atom.", "The carriers' medians are weighted by the heat that each mode carries, and that of the free path needn't be the product of the other two. These medians follow whichever modes still carry the heat, so more scattering can raise them.", "Branches are counted from the lowest at each wavevector.", "The phonons' mesh has 1,210 wavevectors, and a listed mode's share of the heat is that of all its equivalent wavevectors together. The modes nearest Γ also stand for the longer waves that the mesh misses, so their shares, and those of the lowest frequencies, depend on the mesh. The four-phonon rates are sampled at random, so the lifetime and share of a mode that is scattered mostly that way can be far off.", "Tunnelling between branches is in the conductivity, and is left out of the shares of the heat and of the medians.", "An element's sites are numbered in the order in which the structure lists them.", "Wavevectors q are in the reciprocal axes of the conventional cell.", "The remaining notes are on the crystal's structure and ground state.", "The gap in r²SCAN is typically 20 to 30% too narrow, by our tests."], "caution": "Some of these results are doubtful; see the notes after them.", "structure": {"cell": {"a": 9.389, "b": 5.545, "c": 5.595, "beta": 125.55}, "sites": [["Nb", "4a", 0, 0.2183, 0], ["O", "4a", 0.0391, 0.0274, 0.7668], ["O", "4a", 0.2614, 0.3016, 0.2713], ["F", "4a", 0.4859, 0.0246, 0.7671]], "relaxed_in": "r²SCAN", "starting_structure": "a calculated one from the Materials Project"}, "values": {"conductivity_W_per_m_K": 3.3, "conductivity_by_axis_W_per_m_K": {"a": 3.0, "b": 3.1, "c": 3.8}, "principal_conductivities_W_per_m_K": [3.0, 3.1, 3.9], "isotopically_pure_conductivity_W_per_m_K": 3.3, "conductivity_in_100_nm_grains_W_per_m_K": 3.1, "conductivity_by_axis_within_one_100_nm_grain_W_per_m_K": {"a": 2.9, "b": 2.9, "c": 3.6}, "frequency_below_which_heat_is_carried_in_100_nm_grains_cm-1": {"50%": 98, "90%": 294}, "percent_of_heat_by_the_lowest_three_branches_in_100_nm_grains": 61, "lattice_thermal_diffusivity_mm2_per_s": 1.5, "isochoric_heat_capacity_MJ_per_m3_K": 2.2, "heat_carriers": {"median_free_path_nm": 4.2, "median_speed_km_per_s": 3.0, "median_lifetime_ps": 1.3, "percent_of_heat_capacity_that_carries_half_the_heat": 7.0}, "frequency_below_which_heat_is_carried_cm-1": {"50%": 95, "90%": 286}, "percent_of_heat_by_frequency_cm-1": {"0 to 50": 14, "50 to 100": 40, "100 to 150": 21, "150 to 200": 7, "200 to 250": 5, "250 to 300": 4, "300 to 350": 2, "350 to 400": 1, "400 to 450": 1, "450 to 500": 1, "over 500": 5}, "percent_of_heat_by_branch": {"1": 25, "2": 22, "3": 16, "4": 8, "5": 6, "6": 2, "7 to 24": 22}, "modes_that_carry_the_most_heat": [{"branch": 1, "at": "q = (0, 1/11, 1/11)", "equivalent_wavevectors": 4, "frequency_cm-1": 25, "speed_km_per_s": 2.8, "lifetime_ps": 17, "percent_of_heat": 0.9}, {"branch": 2, "at": "q = (0, 1/11, 1/11)", "equivalent_wavevectors": 4, "frequency_cm-1": 33, "speed_km_per_s": 4.4, "lifetime_ps": 5.7, "percent_of_heat": 0.8}, {"branch": 3, "at": "q = (0, 0, 1/11)", "equivalent_wavevectors": 2, "frequency_cm-1": 36, "speed_km_per_s": 5.0, "lifetime_ps": 6.6, "percent_of_heat": 0.7}, {"branch": 2, "at": "q = (1/5, 1/11, 0)", "equivalent_wavevectors": 4, "frequency_cm-1": 36, "speed_km_per_s": 4.1, "lifetime_ps": 5.4, "percent_of_heat": 0.7}, {"branch": 2, "at": "q = (0, 0, 1/11)", "equivalent_wavevectors": 2, "frequency_cm-1": 26, "speed_km_per_s": 4.6, "lifetime_ps": 6.4, "percent_of_heat": 0.6}, {"branch": 3, "at": "q = (0, 1/11, 0)", "equivalent_wavevectors": 2, "frequency_cm-1": 26, "speed_km_per_s": 4.5, "lifetime_ps": 8.2, "percent_of_heat": 0.6}, {"branch": 2, "at": "q = (0, 1/11, 0)", "equivalent_wavevectors": 2, "frequency_cm-1": 22, "speed_km_per_s": 4.0, "lifetime_ps": 9.3, "percent_of_heat": 0.5}, {"branch": 3, "at": "q = (1/5, 0, −1/11)", "equivalent_wavevectors": 2, "frequency_cm-1": 31, "speed_km_per_s": 4.3, "lifetime_ps": 5.3, "percent_of_heat": 0.5}], "heat_capacity_weighted_anharmonic_linewidth_percent_of_frequency": 4.6, "cubic_forces_at_classical_thermal_displacements_percent_of_harmonic": 15, "four_phonon_percent_of_heat_carrying_phonons_scattering": 16, "tunnelling_percent_of_conductivity": 17}, "ground_state": {"method": "r²SCAN", "program": "dft", "energy_above_hull_meV_per_atom": 37, "magnetic_order": "none"}, "notes_on_the_results": {"notes": ["The direction of the lowest principal value lies 17° from a.", "The conductivity would be 18% higher without four-phonon scattering, and 6% lower in the relaxation-time approximation.", "Our own correction for the longest sound waves, which phono3py's mesh samples poorly, gives 3% of the conductivity.", "The grains' walls are taken to scatter every phonon. The conductivity in grains includes 0.57 W/(m K) of tunnelling, which was calculated again with the walls' scattering added to the modes' widths. The values by axis within one grain include tunnelling.", "Tunnelling isn't calculated again for the mean values without four-phonon scattering and with one isotope of each element, but is held at 0.57 W/(m K).", "By the fitted force constants, the lowest optical mode at Γ is 54 cm⁻¹, with 52% of its kinetic energy on O (36% on O1 and 16% on O2) and 45% on F; and the lowest mode of the waves that double the cell, at the zone-boundary point q = (1, 0, 0), is 43 cm⁻¹, moving the atoms mostly along c, with 75% of its kinetic energy on Nb and 23% on O (22% on O1). A mode can be low because its atoms are heavy, so these shares needn't show which atom is held most loosely.", "At 300 K its phonons are strongly damped. Heat then also shifts their frequencies, which is left out, and can change the value by a third or more.", "A separate calculation of its harmonic spectrum, by frozen waves, found no imaginary mode at its own wavevectors.", "The remaining notes are on the crystal's structure and ground state.", "The crystal lies 37 meV per atom above another structure of this formula, one from our own calculations in space group P3_121."]}, "run_times": {"this_property": ["Drawing of randomly displaced supercells: 2 s on 4 vCPUs (AMD EPYC).", "r²SCAN single point, 174 runs: from 5 s (24 atoms, 9 k-points) to 72 s (40 atoms, 9 k-points) on 4 vCPUs, summing to 49 min.", "r²SCAN single point, 4 runs: from 3 s (40 atoms, 9 k-points) to 3 s (40 atoms, 6 k-points) on one H100 GPU, summing to 11 s.", "r²SCAN single point, 4 runs (40 atoms): from 5 s (6 k-points) to 19 s (16 k-points) on 16 vCPUs (Intel Xeon), summing to 45 s.", "r²SCAN DFPT permittivity and Born charges with their ground state (8 atoms, 5×5×5 k-mesh, further k-points of its own for the field's response): 4 s on one H100 GPU.", "phono3py and FourPhonon, phonon Boltzmann transport with three-phonon scattering and randomly sampled four-phonon processes, after a fit of force constants to given forces (8 atoms, 1,210 three-phonon q-points): 8.2 min on 16 vCPUs (AMD EPYC).", "Together these used 5.7 vCPU-hours and 15 s of an H100."]}}